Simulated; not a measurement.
{"formula": "Na2Mg2(C2O4)3·2H2O", "space_group": "P2_1/c", "property": "Bader charges", "method": {"name": "r²SCAN+rVV10, with Bader's analysis of the density", "program": "our DFT code", "known_error": "In our tests on over 100 crystals, our DFT code's and VASP's mean charges of an element differed by 0.01 e in the median, and by about 0.3 e at most, in perchlorates, where our DFT code's match a calculation with all the electrons."}, "notes": ["Sites are numbered by element in the order of the structure's list, and are given only where an element's atoms differ by 0.05 e or more.", "A Bader charge is not an oxidation state: in a salt it's usually smaller, and in an alloy it also counts how the atoms share the space.", "Our own script averages the atoms' charges, and gives any maximum of the density on a bond between two like atoms of a non-metal or metalloid to those atoms.", "The remaining notes are on the crystal's structure and ground state.", "The gap in r²SCAN+rVV10 is typically 20 to 30% too narrow, by our tests."], "structure": {"cell": {"a": 5.84, "b": 15.516, "c": 6.809, "beta": 100.51}, "sites": [["Na", "4e", 0.0342, 0.1827, 0.1913], ["Mg", "4e", 0.2312, 0.1001, 0.79], ["H", "4e", 0.3356, 0.0271, 0.1472], ["H", "4e", 0.4615, 0.1189, 0.1577], ["C", "4e", 0.0039, 0.5371, 0.076], ["C", "4e", 0.297, 0.6486, 0.7111], ["C", "4e", 0.4434, 0.7327, 0.7375], ["O", "4e", 0.08, 0.6567, 0.6712], ["O", "4e", 0.1038, 0.1045, 0.4867], ["O", "4e", 0.1155, 0.5244, 0.2492], ["O", "4e", 0.3225, 0.0859, 0.093], ["O", "4e", 0.346, 0.2241, 0.7781], ["O", "4e", 0.346, 0.6992, 0.2734], ["O", "4e", 0.4123, 0.5797, 0.7312]], "relaxed_in": "r²SCAN+rVV10", "starting_structure": "a measured one from the Crystallography Open Database"}, "values": {"mean_charges_e": {"Na": 0.9, "Mg": 1.77, "H": 0.65, "C": 1.75, "O": -1.32}, "charges_of_unlike_sites_e": {"O1": -1.34, "O2": -1.32, "O3": -1.31, "O4": -1.33, "O5": -1.33, "O6": -1.27, "O7": -1.3}, "mean_basin_volumes_Å3": {"Na": 8.5, "Mg": 4.6, "H": 1.7, "C": 5.1, "O": 16.7}}, "ground_state": {"method": "r²SCAN+rVV10", "program": "our DFT code", "energy_above_hull_meV_per_atom": 72, "magnetic_order": "none"}, "run_times": {"this_property": ["Our DFT code, r²SCAN+rVV10 single point with Bader charges (56 atoms, 72 k-points): 45 s on 16 vCPUs (AMD EPYC)."]}}